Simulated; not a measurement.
{"formula": "LaAgCd", "space_group": "P-6m2", "property": "electric field gradients and quadrupole couplings", "method": {"name": "r²SCAN", "program": "dft", "known_error": "In our tests on 74 crystals, 83 quadrupole couplings of various elements lay typically 10% from the measured ones, and within 25% four times in five, though small ones can be far off."}, "notes": ["The gradients are for atoms at rest. Vzz is the tensor's principal value of largest size. A coupling is the size of eQVzz/h, for the isotope's tabulated quadrupole moment Q (Stone, IAEA, INDC(NDS)-0833, 2021)."], "caution": "Some of these results are doubtful; see the notes after them.", "values": {"sites": {"La": {"Vzz_1e21_V_per_m2": 11.1, "asymmetry": 0.0, "Vzz_axis": "along c (towards a neighbouring La)", "isotope": "139La", "quadrupole_coupling_size_MHz": 55.5, "highest_NQR_line_MHz": 11.9}, "Ag": {"Vzz_1e21_V_per_m2": 13.7, "asymmetry": 0.0}, "Cd": {"Vzz_1e21_V_per_m2": 13.7, "asymmetry": 0.0}}}, "structure": {"cell": {"a": 4.966, "c": 3.584}, "sites": [["La", "1a", 0, 0, 0], ["Ag", "1d", "1/3", "2/3", 0.5], ["Cd", "1f", "2/3", "1/3", 0.5]], "relaxed_in": "r²SCAN", "starting_structure": "a calculated one from the Alexandria database"}, "ground_state": {"method": "r²SCAN", "program": "dft", "energy_above_hull_meV_per_atom": 0, "magnetic_order": "none"}, "notes_on_the_results": {"notes": ["At Ag and Cd, a coarser mesh of k-points may change the gradient by up to a quarter, or by 0.04 × 10²¹ V/m² where it is small."]}, "run_times": {"this_property": ["r²SCAN single point with electric field gradients (3 atoms, 16,399 k-points): 38 s on 16 vCPUs (Intel Xeon).", "r²SCAN single point with electric field gradients (3 atoms, 6,647 k-points): 55 s on 4 vCPUs (Intel Xeon).", "Together these used 14 vCPU-minutes."]}}